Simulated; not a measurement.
{"formula": "LaRuRhSi2", "space_group": "I-4m2", "property": "band gap", "method": {"name": "HSE06, without phonons or spin–orbit coupling", "program": "dft", "known_error": "In our tests HSE06 closed several narrow gaps, of up to 0.3 eV, and an optical one of 0.75 eV. A zero can also be false where the real crystal has a lower symmetry."}, "values": {"band_gap_eV": 0.0}, "structure": {"cell": {"a": 4.176, "c": 10.173}, "sites": [["La", "2a", 0, 0, 0], ["Ru", "2c", 0, 0.5, 0.25], ["Rh", "2d", 0, 0.5, 0.75], ["Si", "4e", 0, 0, 0.3642]], "relaxed_in": "r²SCAN", "starting_structure": "a calculated one from the Open Quantum Materials Database"}, "ground_state": {"method": "r²SCAN", "program": "dft", "energy_above_hull_meV_per_atom": 0, "band_gap_eV": 0.0, "magnetic_order": "none"}, "run_times": {"this_property": ["HSE06 single point with band energies (5 atoms, 243 k-points, bands at 9 k-points): 21 s on 16 vCPUs (AMD EPYC)."]}}